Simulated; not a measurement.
{"formula": "Mg4VO5", "space_group": "I4/m", "property": "surface energy and band edges", "of": {"face": "(0 0 1)", "termination": "Mg4VO5, with Mg4VO5 at 2.12 Å beneath it as cut"}, "method": {"name": "r²SCAN+U (U = 1 eV on V) on a slab, with HSE06 for the band edges that are marked so", "program": "dft", "known_error": "Magnets with a gap are untested, and on ten faces of other crystals ionisation energies were on average 0.8 eV too low in r²SCAN and 0.4 eV off in HSE06, and up to 1.7 and 1.1 too low. No slab in those tests had a U."}, "notes": ["The slab was started in the crystal's magnetic order, and no other was tried at the face.", "The band edges are the crystal's own, and leave out the face's states in the gap.", "The moments are sizes, for each element's outermost atoms, however deep those lie. Each is within a sphere whose radius is about 0.4 of its atom's shortest bond, so a change in that bond at the face changes the value by that alone.", "The cut breaks 17.9 Mg–O (2.12 Å) and 4.5 V–O (2.12 Å) bonds per nm², for the two new faces together.", "With a U, the d or f electrons at a face may have several states, and no other was sought.", "The slab is bare and stoichiometric. A learned potential (PET-OMat) chose its cut and starting positions, from which r²SCAN+U relaxed it, with its middle held. A reconstruction may have been missed.", "The remaining notes are on the crystal's structure and ground state.", "A non-collinear magnetic order, of which none was calculated, may be lower.", "In our tests on oxides, the gap in r²SCAN with a U missed measured ones by 0.5 eV on average, and was about as often too wide as too narrow.", "r²SCAN+U can choose the wrong magnetic order, or give one to a crystal that really has none."], "caution": "Some of these results are doubtful; see the notes after them.", "structure": {"cell": {"a": 6.692, "c": 4.237}, "sites": [["Mg", "8h", 0.1995, 0.3988, 0], ["V", "2a", 0, 0, 0], ["O", "2b", 0, 0, 0.5], ["O", "8h", 0.1035, 0.6944, 0]], "relaxed_in": "r²SCAN+U (U = 1 eV on V)", "starting_structure": "a calculated one from the Alexandria database", "slab": {"atoms": 200, "thickness_A": 21.2, "surface_cell": {"a": 9.46, "b": 9.46, "gamma": 90.0}}}, "values": {"surface_energy_J_per_m2": 1.15, "ionisation_energy_eV": 2.41, "electron_affinity_eV": -0.14, "ionisation_energy_hse06_eV": 2.87, "electron_affinity_hse06_eV": -0.37, "gap_at_face_eV": 1.24, "empty_surface_states_below_conduction_bottom_eV": 1.31, "tensile_surface_stress_averaged_over_directions_N_per_m": 3.1, "outer_atoms_move_out_from_slab_middle_A": {"Mg": -0.04, "V": 0.02, "O": 0.01}, "moment_within_spheres_of_topmost_atoms_μB": {"V": 2.23}, "their_moment_within_spheres_in_the_crystal_μB": {"V": 2.2}}, "ground_state": {"method": "r²SCAN+U", "program": "dft", "energy_above_hull_meV_per_atom": 12, "magnetic_order": "antiferromagnetic"}, "notes_on_the_results": {"notes": ["The lowest of the face's empty states lies only 1.17 eV under the vacuum level, and so may reach well outside the face.", "The remaining notes are on the crystal's structure and ground state.", "The lowest calculated mixture of competing phases rests on the fitted energy of V, with which that metal's compounds are usually off by 0.1 eV for each of its atoms, and seldom by over 0.3. Alloys and other metal-rich compounds of V are left out in r²SCAN+U, and one of them might lower the mixture."]}, "run_times": {"this_property": ["The learned potential PET-OMat, first guess at the structure, which DFT may not use (40 atoms): 17 s on 4 vCPUs (Intel Xeon).", "The learned potential PET-OMat, screening and relaxations of candidate slabs, 5 runs: from 11 s (at most 96 atoms) to 4.3 min (at most 200 atoms, 8 faces) on 16 vCPUs, summing to 9.7 min.", "r²SCAN+U relaxation in a fixed cell, 7 runs (spin-polarised, cell with vacuum): from 67 s (120 atoms, 4 k-points, 6 steps) to 8.2 min (320 atoms, 2 k-points, 4 steps) on 16 vCPUs (AMD EPYC), summing to 24 min.", "r²SCAN+U relaxation in a fixed cell (200 atoms, 2 k-points, spin-polarised, cell with vacuum, 5 steps): 6 s on one H100 GPU.", "r²SCAN+U single point, 12 runs (spin-polarised): from 7 s (40 atoms, 36 k-points) to 4.4 min (320 atoms, 3 k-points, cell with vacuum) on 16 vCPUs (AMD EPYC), summing to 23 min.", "r²SCAN+U single point (40 atoms, 54 k-points, spin-polarised): 23 s on 4 vCPUs (Intel Xeon 6975P-C).", "r²SCAN+U single point (200 atoms, 3 k-points, spin-polarised, cell with vacuum): 5 s on one H100 GPU.", "r²SCAN+U single point with band energies, 5 runs (spin-polarised): from 9 s (40 atoms, 3×3×3 k-mesh, bands at 1 k-point) to 14 min (320 atoms, 3 k-points, bands at 10 k-points, cell with vacuum) on 16 vCPUs (AMD EPYC), summing to 36 min.", "HSE06 single point (40 atoms, 3×3×3 k-mesh, spin-polarised): 43 s on 16 vCPUs (AMD EPYC).", "HSE06 single point, 2 runs (120 atoms, 4 k-points, spin-polarised, cell with vacuum): 9.9 to 10 min each on 16 vCPUs (AMD EPYC).", "HSE06 single point, with its SCF unconverged (120 atoms, 4 k-points, spin-polarised, cell with vacuum): 29 min on 32 vCPUs (AMD EPYC).", "HSE06 single point, unfinished (120 atoms, 4 k-points, spin-polarised, cell with vacuum): 20 h on 32 vCPUs (AMD EPYC).", "Together these used 686 vCPU-hours and 11 s of an H100.", "These runs were for 4 cuts of its faces together."]}}